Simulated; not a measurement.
{"formula": "La6Sb2Se3S", "space_group": "C2/m", "property": "relaxed structure and formation energy", "method": {"name": "r²SCAN+rVV10", "program": "dft"}, "notes": ["A learned potential took the relaxation's first steps, and DFT finished it. No distortion of lower symmetry was looked for, except any that an order of spins or orbitals brings, so the crystal may be unstable against one.", "The values with spin–orbit coupling rest on a further run, with no atom moved. All the others leave it out.", "The hull is built from a list of measured and predicted phases of these elements, in the same method. Most of those were relaxed by a learned potential and then loosely by DFT, which in a few left the potential's cell as it was.", "The states at the Fermi level are averaged over about 0.1 eV.", "A label such as La1 counts that element's sites, in the structure's order.", "The formation energy is relative to double hcp La, rhombohedral Sb, trigonal Se and orthorhombic S₈.", "Our list of phases has no other structure of this formula, so none was compared."], "structure": {"cell": {"a": 19.105, "b": 4.391, "c": 8.777, "beta": 103.26}, "sites": [["La", "4i", 0.1602, 0, 0.5718], ["La", "4i", 0.1633, 0, 0.0908], ["La", "4i", 0.4962, 0, 0.7359], ["Sb", "4i", 0.3345, 0, 0.1676], ["Se", "2a", 0, 0, 0], ["Se", "4i", 0.3297, 0, 0.6636], ["S", "2c", 0, 0, 0.5]], "relaxed_in": "r²SCAN+rVV10", "before_relaxation": {"source": "a calculated one from the Alexandria database", "space_group": "C2/m", "cell": {"a": 19.176, "b": 4.4, "c": 8.815, "beta": 103.2}, "sites": [["La", "4i", 0.1602, 0, 0.5713], ["La", "4i", 0.1632, 0, 0.0916], ["La", "4i", 0.4961, 0, 0.7345], ["Sb", "4i", 0.3344, 0, 0.1671], ["Se", "2a", 0, 0, 0], ["Se", "4i", 0.3299, 0, 0.6639], ["S", "2c", 0, 0, 0.5]]}}, "values": {"formation_energy_eV_per_atom": -2.034, "energy_above_hull_meV_per_atom": 26, "cohesive_energy_eV_per_atom": 5.55, "band_gap_eV": 0.0, "states_at_fermi_level_per_eV_per_atom": 0.42, "unenhanced_sommerfeld_coefficient_mJ_per_K2_per_mol_of_atoms": 1.0, "density_g_per_cm3": 6.24, "volume_Å3_per_atom": 29.86, "magnetic_order": "none", "formation_energy_with_spin_orbit_eV_per_atom": -2.035, "band_gap_with_spin_orbit_eV": 0.0, "states_at_fermi_level_with_spin_orbit_per_eV_per_atom": 0.42, "dimensions_of_bonding": 3, "is_polar": false, "nearest_neighbours_Å": {"La–S": 2.98, "La–Se": 3.04, "La–Sb": 3.15}, "neighbours": {"La1": "1 S at 2.98 Å, 3 Se (2 at 3.05 and 1 at 3.15 Å) and 2 Sb at 3.16 Å [LaSSe₃, with angles of 87, 92, 94 and 177°]", "La2": "3 Se (1 at 3.04 and 2 at 3.06 Å) and 3 Sb (2 at 3.16 and 1 at 3.19 Å)", "La3": "2 S at 3.03 Å, 3 Se (1 at 3.10 and 2 at 3.18 Å) and 1 Sb at 3.15 Å", "Sb": "6 La (1 at 3.15, 4 at 3.16 and 1 at 3.19 Å) [octahedron]", "Se1": "6 La (2 at 3.04 and 4 at 3.18 Å) [SeLa₆ octahedron]", "Se2": "6 La at 3.05 to 3.15 Å [SeLa₆ octahedron, angles 85 to 93°]", "S": "6 La (2 at 2.98 and 4 at 3.03 Å) [SLa₆ octahedron]"}, "lowest_mixture_of_other_formulas": [{"formula": "La3Sb2Se", "space_group": "Fddd", "share_of_atoms": 0.5, "formation_energy_eV_per_atom": -1.783, "structure_is_from": "Alexandria"}, {"formula": "LaSe", "space_group": "Fm-3m", "share_of_atoms": 0.333, "formation_energy_eV_per_atom": -2.274, "structure_is_from": "the Materials Project"}, {"formula": "LaS", "space_group": "Fm-3m", "share_of_atoms": 0.167, "formation_energy_eV_per_atom": -2.466, "structure_is_from": "the Materials Project"}], "energy_above_that_mixture_meV_per_atom": 26}, "notes_on_the_results": {"notes": ["Through its 3 Se and 1 S, La1 shares edges with 5 La, and corners with 10 La (La–S/Se–La 92 to 180°). Through its 3 Se, La2 shares edges with 3 La, and corners with 9 La (La–Se–La 92 to 180°). Through its 3 Se and 2 S, La3 shares edges with 8 La, and corners with 9 La (La–S/Se–La 92 to 180°). That count leaves out Sb.", "No lower state came from starting with parallel or opposed spins."], "on_the_method": {"known_error": "On compounds with a large volume per atom in our tests, it missed measured formation enthalpies by 0.06 eV per atom and volumes by 1.7% on average. Its competing phases and elements may have used any of our builds. Put on one zero, their energies agreed within 0.13 meV per atom in nine of ten, but about one magnetic run in fifty ended in another state."}}, "run_times": {"relaxation_and_ground_state": ["The learned potential PET-MAD, first guess at the structure, which DFT may not use (12 atoms): 10 s on 4 vCPUs (AMD EPYC).", "r²SCAN+rVV10 single point (12 atoms, 24 k-points, spin-polarised): 22 s on 4 vCPUs (AMD EPYC).", "r²SCAN+rVV10 single point, 12 runs: from 8 s (12 atoms, 96 k-points, light settings) to 32 s (24 atoms, 60 k-points, spin-polarised, light settings) on 16 vCPUs (AMD EPYC), summing to 3.4 min.", "r²SCAN+rVV10 relaxation (12 atoms, 120 k-points, 5 steps): 21 s on 16 vCPUs (AMD EPYC).", "r²SCAN+rVV10 single point with band energies (12 atoms, 144 k-points, bands at 204 k-points): 27 s on 16 vCPUs (AMD EPYC).", "r²SCAN+rVV10 single point with density of states (12 atoms, 64 k-points, 512-point k-mesh for the density of states): 19 s on 16 vCPUs (AMD EPYC).", "r²SCAN+rVV10+SOC single point with density of states (12 atoms, 64 k-points, 512-point k-mesh for the density of states): 84 s on 16 vCPUs (AMD EPYC).", "Together these used 97 vCPU-minutes."]}}